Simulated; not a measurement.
{"step": "Al(C2H5)2Br* → Al(C2H5)2* + Br*", "face": "γ-TiAl(110)", "about": "Part of a network of reactions for the thermal atomic layer deposition of TiAl on itself. The slab was cut from the crystal at rev-vdW-DF2's lattice (a = 2.808, c = 4.064 Å), and is 8.4 Å thick, with its lowest 57% of atoms held and Al outermost. Its indices are those of the usual four-atom cell, whose a is √2 times that one. In rev-vdW-DF2 it had the lowest surface energy, by only 1 to 3%, of 8 endings of 5 low-index faces that aren't polar, each in its smallest cell, at chemical potentials midway between those of the film's equilibria with its two neighbouring solids. In rev-vdW-DF2's tests of this slab with Cl, CO and an adatom, a finer k-mesh than the energies' moved an energy of adsorption by up to 0.02 eV (1.3%), a wider cell (where the site was the same) by 0.02 eV (1.4%), and more held layers by 0.09 eV (6.0%), where the percentages are of those energies' mean size. The film is taken to be this form of the crystal, though it may grow in another, or be amorphous. The clean slab has no moment in rev-vdW-DF2, but r²SCAN+rVV10 has a magnetic state that is 5 meV an atom lower, which isn't used.", "method": "Plane-wave PAW DFT in our DFT code. rev-vdW-DF2 made the structures and vibrations, from starts that learned potentials proposed, and r²SCAN+rVV10, optB88-vdW and RPBE are single points on those structures. optB88-vdW is close kin to rev-vdW-DF2, so their agreement shows little, and RPBE has no dispersion, so it binds large fragments too weakly. A star marks what is adsorbed. Each fragment is alone in its cell on a clean face, where a film that grows is crowded and rough. Energies are electronic, with no zero-point energy unless they say so. The slab is Al48Ti36, with its lowest 48 atoms held, in a cell of 1.37 nm² by 27.5 Å, with a dipole correction. Its k-mesh is 2×2 shifted for structures and 3×3 for energies, which are extrapolated from a Gaussian smearing of 0.2 eV. Each energy had a search for lower electronic states. rev-vdW-DF2's also tested for a magnet, and the other methods have spin only where it found one. Wavenumbers are with the slab held still, so by the reduced mass the stretch of a bond to one of its atoms is too low, by up to about half where that atom is much the lighter. Reactants and products are each at their lowest found, and apart, from runs that aren't among those timed here. Free molecules and solids were relaxed in rev-vdW-DF2 too, in cells and meshes of their own, and each method has one cutoff for them and the slab. Atoms count as bonded within 1.22 times the sum of their covalent radii plus 0.1 Å, and hollows of different stacking aren't told apart.", "search": "The learned potential PET-MAD began 18 scans and 40 guesses with the bonds half made, and refined the lowest, which it also tried at 24 other places. Another learned potential climbed from 32 copies of the lowest tops. DFT tried 2 of the lowest paths, and a lower one may exist. Moves between sites and conformers are taken to be faster than the step. One calculator jumped between all these structures, which is the likely cause of any warning on its trajectory's energy.", "known_errors": ["Against 15 barriers of small molecules on Ru, Rh, Ir and NiAl, derived from measurements (three are those of functionals that match molecular beams, one of them RPBE), the mean absolute error was 0.41 eV (46% of the mean size) in rev-vdW-DF2, 0.50 (55%) in r²SCAN+rVV10, 0.35 (39%) in optB88-vdW and 0.16 (18%) in RPBE. On average rev-vdW-DF2 put the 7 from the gas 0.56 eV (77%) too low, the 5 splittings on the surface 0.29 eV (31%) too low and the 3 recombinations 0.28 eV (22%) too high. In rev-vdW-DF2, 29 differences between them of over 0.2 eV (0.87 on average) were 58% off, and 86% had the right sign. So rev-vdW-DF2 missed our pass mark (0.2 eV and 25%, with differences under 50% off and 85% right in sign). RPBE met it. Trends between faces are barely tested. No measured case had a halogen, a precursor or a large ligand, or was on Mo or a silicide.", "In all 26 whole reactions that were checked against tabulated enthalpies (of metal halides, carbonyls and RuO₄), all four methods put the way from the gaseous precursor to the film too far uphill, by a mean 1.6 to 1.9 eV a molecule (47% to 57% of the mean size). Their spread doesn't show this error, and how it's shared among the steps is unknown.", "A random 162 steps were searched again on PET-MAD alone, about three times as hard and from another seed. In rev-vdW-DF2 its top was over 0.1 eV lower (about 14% of a typical barrier) in 24, and that much higher in 11. Only 10 of the lower ones were converged saddles that lead to the products, and those were at most 0.5 eV lower.", "As a test of the program alone, VASP made r²SCAN+rVV10 single points on the same structures for 1099 steps of smaller fragments without spin. Its barriers differed from our DFT code's by a mean 0.004 eV (0.6% of their mean size), and by at most 0.03."], "outcome": "The top is a saddle that was converged on DFT's forces, with a negative curvature along its mode. DFT relaxations from its two sides gave the structures before and after it. Those could stop at 0.05 eV/Å, so either may be a shelf and no true minimum.", "top_above_the_reactants_eV": {"rev-vdW-DF2": 0.13, "r²SCAN+rVV10": 0.16, "optB88-vdW": 0.13, "RPBE": 0.16, "range": "0.03 eV, 21% of their mean size (0.03 eV without RPBE)"}, "top_above_the_free_molecule_eV": {"rev-vdW-DF2": -1.39, "r²SCAN+rVV10": -1.52, "optB88-vdW": -1.39, "RPBE": -0.3, "range": "1.22 eV, 106% of their mean size (0.13 eV without RPBE)", "signs": "agree"}, "rates": {"about": "By transition-state theory, at kT/h over the highest in free energy of the top and the two sides, with no tunnelling, diffusion or count of equivalent paths. Where two fragments meet, a constant is per site, and is to be multiplied by both coverages. The adsorbate's atoms vibrate harmonically on a rigid slab, with imaginary modes and those under 50 cm⁻¹ raised to that, which understates the entropy of what is loosely bound.", "°C": [200, 300, 400], "forward": {"rev-vdW-DF2_zero_point_change_to_the_top_eV": -0.01, "rev-vdW-DF2_prefactor_over_the_top_at_300_°C_per_s": "4.0e+12", "log10_rate_constant_per_s": {"rev-vdW-DF2": [11.3, 11.6, 11.7], "r²SCAN+rVV10": [11.0, 11.3, 11.5], "optB88-vdW": [11.3, 11.5, 11.7], "RPBE": [11.0, 11.3, 11.5], "range": [0.3, 0.3, 0.2], "range_without_RPBE": [0.3, 0.3, 0.2]}}, "from_the_gas": {"about": "Of an ideal gas that is trapped at every collision, and then either leaves or takes this step, on 15 sites a nm².", "collisions_per_site_and_s_at_10_Pa": [6300.0, 5700.0, 5300.0], "log10_chance_per_collision": {"rev-vdW-DF2": [0.0, 0.0, 0.0], "r²SCAN+rVV10": [0.0, 0.0, 0.0], "optB88-vdW": [0.0, 0.0, 0.0], "RPBE": [-2.9, -3.3, -3.6], "range": [2.9, 3.3, 3.6], "range_without_RPBE": [0.0, 0.0, 0.0]}}}, "in_rev-vdW-DF2": {"apart": {"Al(C2H5)2Br*": "Al to 4 Al and 1 Ti; Br to 1 Al; C to 1 Al", "Br*": "Br to 2 Al"}, "along_the_path": {"before": {"eV_against_the_top_on_the_structures_mesh": -0.02, "parting_Al1–Br2_Å": 2.74, "bonded": "Al to 3 Al and 1 Ti; Br to 1 Al; C to 1 Al"}, "top": {"eV_against_the_top_on_the_structures_mesh": 0.0, "parting_Al1–Br2_Å": 3.27, "bonded": "Al to 3 Al and 1 Ti; Br to 1 Al; C to 1 Al"}, "after": {"eV_against_the_top_on_the_structures_mesh": -0.14, "parting_Al1–Br2_Å": 3.62, "bonded": "Al to 4 Al and 1 Ti; Br to 2 Al; C to 1 Al"}}, "at_the_top": {"bonds_to_the_slab_Å": {"Al1–Al(s)": [2.59, 2.89, 2.92], "Al1–Ti(s)": [2.68], "Br2–Al(s)": [2.47], "C10–Al(s)": [2.15]}, "own_bonds_Å": {"Al1–C3": 2.0, "C3–C6": 1.53, "Al1–C10": 2.35, "C10–C13": 1.53}, "bader_charge_e": -1.33, "bader_charges_e": {"Al1": 0.97, "Br2": -0.77, "C3": -0.65, "C6": 0.02, "C10": -0.82, "C13": 0.03}, "work_function_eV": {"clean": 4.29, "with_it": 4.36}, "d_band_centre_of_the_bonded_atoms_when_clean_eV": 1.13, "largest_move_of_a_slab_atom_Å": 0.28, "wavenumbers_cm-1": "13i 36 51 71 87 90 103 122 137 143 161 176 214 225 267 288 361 502 565 608 870 900 934 935 983 985 1157 1164 1190 1208 1358 1361 1381 1390 1417 1431 1439 1451 2880 2892 2893 2906 2934 2943 2955 2961 2976 2985", "structure_Å": "Al1 0.00 0.00 1.41; Br2 -1.80 -2.53 2.46; C3 1.02 -0.21 3.12; H4 0.31 -0.07 3.96; H5 1.30 -1.28 3.15; C6 2.26 0.67 3.32; H7 2.02 1.74 3.31; H8 2.76 0.45 4.28; H9 3.02 0.49 2.54; C10 -1.85 1.12 2.35; H11 -2.96 1.16 2.29; H12 -1.71 0.23 2.98; C13 -1.32 2.37 3.06; H14 -1.69 3.29 2.57; H15 -0.23 2.44 3.05; H16 -1.65 2.42 4.11; Ti(s) 0.14 -0.32 -1.25; Al(s) 2.31 1.06 -0.03; Al(s) -2.00 1.12 0.21; Al(s) -1.90 -1.75 0.12"}}, "notes": ["Al(C2H5)2* has no energy, as it relaxed to Al(C2H5)* + C2H5*.", "Past the top further bonds part, to give Al(C2H5)* + C2H5* + Br*, so the path doesn't end at the equation's products, and any backward rate follows only from detailed balance.", "No barrier was sought between the gas and its adsorbed state."], "run_times": ["a search for a fragment's poses with the learned potential PET-MAD (100 atoms): 892 s on 16 vCPUs (AMD EPYC).", "a search for a step's saddles with the learned potential PET-MAD (100 atoms): 1,397 s on 16 vCPUs (Intel Xeon).", "rev-vdW-DF2 search for a saddle and its ends in our DFT code, with the learned potential PET-MAD choosing the steps, 2 runs (100 atoms): 743 to 1,309 s each on 16 vCPUs (Intel Xeon).", "rev-vdW-DF2 relaxation of a slab in our DFT code (84 atoms): 24 s on 16 vCPUs (AMD EPYC).", "rev-vdW-DF2 single point on a slab in our DFT code, with a search for lower electronic states, 3 runs (84 to 100 atoms): 22 to 989 s each on 16 vCPUs (AMD EPYC, Intel Xeon).", "r²SCAN+rVV10 single point on a slab in our DFT code, with a search for lower electronic states, 2 runs (84 to 100 atoms): 122 to 150 s each on 16 vCPUs (AMD EPYC).", "optB88-vdW single point on a slab in our DFT code, with a search for lower electronic states, 2 runs (84 to 100 atoms): 37 to 90 s each on 16 vCPUs (AMD EPYC, Intel Xeon).", "RPBE single point on a slab in our DFT code, with a search for lower electronic states, 2 runs (84 to 100 atoms): 27 to 62 s each on 16 vCPUs (AMD EPYC, Intel Xeon).", "searches for saddles and their ends with a learned potential, and not DFT (100 atoms): 29 s on one shared H100.", "rev-vdW-DF2 force constants of an adsorbate by finite differences in our DFT code, 3 runs (100 atoms): 1,314 to 2,064 s each on 16 vCPUs (Intel Xeon)."]}